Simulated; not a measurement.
{"formula": "LaYO2(O2)", "space_group": "Cm", "property": "infrared spectrum", "method": {"name": "r²SCAN, from the harmonic vibrations at Γ and the Born charges", "program": "dft", "known_error": "In our tests of r²SCAN on 200 measured infrared and Raman lines of 41 crystals, half of the frequencies were within 1.6% and nine in ten within 7%, soft ones worst, but no intensity was compared with a measurement."}, "notes": ["By symmetry, the optical modes are 10A′ + 5A″, seen in both Raman and infrared spectra.", "Only a few kinds of bond are examined in naming a mode's motion, so it may also stretch others.", "The lines are at their harmonic, transverse frequencies. Stability away from Γ wasn't calculated. Intensities are areas, averaged over directions and for a mole of the formula as it's written. A relative one has the largest as 100. Brackets give the direction of the field that is absorbed. Only the main shares of the kinetic energy are given.", "The remaining notes are on the crystal's structure and ground state.", "The gap in r²SCAN is typically 20 to 30% too narrow, by our tests."], "caution": "Some of these results are doubtful; see the notes after them.", "values": {"infrared_active_lines": 15, "strongest_line_cm-1": 277, "its_intensity_km_per_mol": 898, "total_intensity_km_per_mol": 3950, "highest_polar_longitudinal_frequency_cm-1": 856, "lines": [{"frequency_cm-1": 118, "symmetry": "A′ (⊥ b)", "relative_intensity": 0, "raman_active": true, "kinetic_energy": "Y 56%, La 41%"}, {"frequency_cm-1": 119, "symmetry": "A″ (∥ b)", "relative_intensity": 0, "raman_active": true, "kinetic_energy": "Y 54%, La 40%"}, {"frequency_cm-1": 209, "symmetry": "A′ (⊥ b)", "relative_intensity": 58, "raman_active": true, "kinetic_energy": "O 80%", "motion": "shifts O₂ groups"}, {"frequency_cm-1": 222, "symmetry": "A′ (⊥ b)", "relative_intensity": 27, "raman_active": true, "kinetic_energy": "La 45%, O 28%, Y 27%", "motion": "stretches La–O"}, {"frequency_cm-1": 228, "symmetry": "A″ (∥ b)", "relative_intensity": 61, "raman_active": true, "kinetic_energy": "O 85%", "motion": "shifts O₂ groups"}, {"frequency_cm-1": 277, "symmetry": "A′ (⊥ b)", "relative_intensity": 100, "raman_active": true, "kinetic_energy": "O 62%, Y 38%", "motion": "stretches Y–O"}, {"frequency_cm-1": 315, "symmetry": "A″ (∥ b)", "relative_intensity": 14, "raman_active": true, "kinetic_energy": "O 93%", "motion": "turns O₂ groups"}, {"frequency_cm-1": 318, "symmetry": "A′ (⊥ b)", "relative_intensity": 0, "raman_active": true, "kinetic_energy": "O 99%", "motion": "turns O₂ groups"}, {"frequency_cm-1": 369, "symmetry": "A′ (⊥ b)", "relative_intensity": 82, "raman_active": true, "kinetic_energy": "O 94%", "motion": "stretches La–O"}, {"frequency_cm-1": 370, "symmetry": "A″ (∥ b)", "relative_intensity": 70, "raman_active": true, "kinetic_energy": "O 95%", "motion": "stretches Y–O and La–O"}, {"frequency_cm-1": 404, "symmetry": "A′ (⊥ b)", "relative_intensity": 0, "raman_active": true, "kinetic_energy": "O 97%", "motion": "stretches Y–O and La–O"}, {"frequency_cm-1": 414, "symmetry": "A″ (∥ b)", "relative_intensity": 5, "raman_active": true, "kinetic_energy": "O 99%", "motion": "stretches La–O and Y–O"}, {"frequency_cm-1": 429, "symmetry": "A′ (⊥ b)", "relative_intensity": 2, "raman_active": true, "kinetic_energy": "O 95%", "motion": "stretches La–O"}, {"frequency_cm-1": 449, "symmetry": "A′ (⊥ b)", "relative_intensity": 18, "raman_active": true, "kinetic_energy": "O 99%", "motion": "stretches Y–O"}, {"frequency_cm-1": 853, "symmetry": "A′ (⊥ b)", "relative_intensity": 3, "raman_active": true, "kinetic_energy": "O 100%", "motion": "stretches O–O"}]}, "structure": {"cell": {"a": 6.66, "b": 3.981, "c": 6.462, "beta": 98.01}, "sites": [["La", "2a", 0, 0, 0], ["Y", "2a", 0.398, 0, 0.4614], ["O", "2a", 0.0522, 0, 0.387], ["O", "2a", 0.3546, 0, 0.1062], ["O", "2a", 0.624, 0, 0.7869], ["O", "2a", 0.7826, 0, 0.6462]], "relaxed_in": "r²SCAN", "starting_structure": "a calculated one from the Alexandria database"}, "ground_state": {"method": "r²SCAN", "program": "dft", "energy_above_hull_meV_per_atom": 28, "magnetic_order": "none"}, "notes_on_the_results": {"notes": ["The second strongest line, at 369 cm⁻¹, is 82% as strong as the strongest, so a small error could make them change places.", "The Born charges, as means over directions and each element's atoms, are 4.10 for La, 3.76 for Y and −1.96 for O. A line's dipole needn't follow from the mean Born charges, since their principal values run from −2.86 to −0.68 for O."]}, "run_times": {"this_property": ["r²SCAN DFPT Γ-point phonons, permittivity and Born charges with their ground state (6 atoms, 108 k-points, further k-points of its own for the field's response): 40 s on 4 vCPUs (Intel Xeon Platinum 8259CL)."]}}